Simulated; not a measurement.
{"formula": "K3Zn2F7", "space_group": "I4/mmm", "property": "surface energy and band edges", "of": {"face": "(1 0 1)", "termination": "half a plane of K, with F at 0.38 Å, K at 0.73 Å and F at 1.23 Å beneath it as cut"}, "method": {"name": "r²SCAN on a slab, with HSE06 for the band edges that are marked so", "program": "dft", "known_error": "In our tests on ten faces, ionisation energies were on average 0.4 eV off in HSE06 and 0.8 in r²SCAN, and up to 1.1 and 1.7 too low (MgO), and seven faces' affinities 0.3 and 0.4 eV off on average, and up to 0.9 and 1.2; the surface energy is untested."}, "notes": ["The band edges are the crystal's own, and leave out the face's states in the gap.", "The cut leaves half of one plane on each side, and a face that ends in a whole plane can have very different values.", "The cut breaks 27.6 K–F (2.77 to 2.87 Å) and 4.6 Zn–F (2.03 Å) bonds per nm², for the two new faces together.", "The slab is bare and stoichiometric. A learned potential (PET-OMat) chose its cut and starting positions, from which r²SCAN relaxed it, with its middle held. A reconstruction may have been missed.", "The remaining notes are on the crystal's structure and ground state.", "The gap of a halide in r²SCAN is typically 25 to 35% too narrow, by our tests."], "caution": "Some of these results are doubtful; see the notes after them.", "structure": {"cell": {"a": 4.05, "c": 21.085}, "sites": [["K", "2a", 0, 0, 0], ["K", "4e", 0, 0, 0.1844], ["Zn", "4e", 0, 0, 0.4035], ["F", "2b", 0, 0, 0.5], ["F", "4e", 0, 0, 0.3083], ["F", "8g", 0, 0.5, 0.0949]], "relaxed_in": "r²SCAN", "starting_structure": "a measured one from the Crystallography Open Database", "slab": {"atoms": 120, "thickness_A": 19.9, "surface_cell": {"a": 8.1, "b": 10.92, "gamma": 100.7}}}, "values": {"surface_energy_J_per_m2": 0.49, "ionisation_energy_eV": 5.83, "electron_affinity_eV": 0.9, "ionisation_energy_hse06_eV": 7.14, "electron_affinity_hse06_eV": 0.51, "gap_at_face_eV": 4.7, "empty_surface_states_below_conduction_bottom_eV": 0.22, "tensile_surface_stress_averaged_over_directions_N_per_m": 0.7, "outer_atoms_move_out_from_slab_middle_A": {"K": -0.16}}, "ground_state": {"method": "r²SCAN", "program": "dft", "energy_above_hull_meV_per_atom": 0, "magnetic_order": "none"}, "notes_on_the_results": {"notes": ["The lowest of the face's empty states lies only 1.13 eV under the vacuum level, and so may reach well outside the face.", "Another cut of this face gives 0.53 J/m²."]}, "run_times": {"this_property": ["The learned potential PET-OMat, first guess at the structure, which DFT may not use (12 atoms): 11 s on 4 vCPUs (Intel Xeon).", "The learned potential PET-OMat, screening and relaxations of candidate slabs, 3 runs (at most 128 atoms): from 45 s (1 face) to 10 min (13 faces) on 16 vCPUs (AMD EPYC), summing to 12 min.", "r²SCAN relaxation in a fixed cell, 2 runs (16 k-points, cell with vacuum): 7 s (12 atoms, 3 steps) and 19 s (24 atoms, 2 steps) on 4 vCPUs.", "r²SCAN relaxation in a fixed cell, 6 runs (4 k-points, cell with vacuum): from 36 s (72 atoms, 5 steps) to 64 s (120 atoms, 5 steps) on 16 vCPUs (AMD EPYC), summing to 4.5 min.", "r²SCAN single point, 7 runs: from 4 s (12 atoms, 25 k-points, cell with vacuum) to 33 s (72 atoms, 3 k-points, cell with vacuum) on 4 vCPUs, summing to 97 s.", "r²SCAN single point, 8 runs (cell with vacuum): from 14 s (72 atoms, 4 k-points) to 80 s (120 atoms, 6 k-points) on 16 vCPUs (AMD EPYC), summing to 4.8 min.", "r²SCAN single point with band energies, 4 runs (cell with vacuum): from 9 s (24 atoms, 25 k-points, bands at 23 k-points) to 2.1 min (120 atoms, 6 k-points, bands at 17 k-points) on 16 vCPUs (AMD EPYC), summing to 5.5 min.", "r²SCAN single point with band energies (12 atoms, 49 k-points, bands at 1 k-point): 7 s on 4 vCPUs (AMD EPYC).", "HSE06 single point with band energies (12 atoms, 49 k-points, bands at 2 k-points): 10 s on 16 vCPUs (AMD EPYC).", "HSE06 single point, 4 runs (cell with vacuum): from 6 s (12 atoms, 9 k-points) to 2.1 min (72 atoms, 4 k-points) on 16 vCPUs (AMD EPYC), summing to 5.2 min.", "Together these used 8.8 vCPU-hours.", "These runs were for 4 cuts of its faces together."]}}